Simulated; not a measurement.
{"formula": "ScO2", "space_group": "C2/m", "property": "point defect", "of": {"defect": "O vacancy", "site": ["O", "4i", 0.4012, 0, 0.5452]}, "method": {"name": "HSE06 supercell at one k-point, with the atoms held where r²SCAN left them after a search in PBEsol, and corrected for its size", "program": "VASP 6.6.1, with our DFT code for the band gap and the permittivities, and pydefect 0.10.1 for the correction", "known_error": "Seven anion vacancies' levels were 0.5 eV from measured ones on average."}, "notes": ["Charges from +2 to −2 were calculated, in a supercell of 96 atoms whose images lie 10.7 Å apart. There, at one mean-value k-point, away from Γ, VASP relaxed nine defect structures with PBEsol, and then, with r²SCAN, the best at each charge that the defect held. A relaxation stops, often at its first step in the second functional, once it is predicted to gain under 4 meV more in the first or 8 meV in the second, and that gain is counted. One that runs out of steps may have up to 50 meV left. The size correction (after Kumagai and Oba) uses a static permittivity of 12.0 to 13.6 by axis. Of two sites it is on the one that is lowest at a charge of 0, by 0.01 eV in PBEsol. Its other charges were started only there, and on another site its levels may differ.", "The remaining notes are on the crystal's structure and ground state.", "The gap in r²SCAN is typically 20 to 30% too narrow, by our tests."], "caution": "Some of these results are doubtful; see the notes after them.", "values": {"host_band_gap_eV": 5.32, "stable_charges": null, "transition_levels": [{"charges": "0/-2", "above_valence_band_eV": null, "below_conduction_band_eV": null}]}, "structure": {"cell": {"a": 6.569, "b": 3.368, "c": 5.746, "beta": 95.8}, "sites": [["Sc", "4i", 0.1784, 0, 0.2254], ["O", "4i", 0.1426, 0, 0.8536], ["O", "4i", 0.4012, 0, 0.5452]], "relaxed_in": "r²SCAN", "starting_structure": "a calculated one from the Open Quantum Materials Database"}, "ground_state": {"method": "r²SCAN", "program": "our DFT code", "energy_above_hull_meV_per_atom": 77, "magnetic_order": "none"}, "notes_on_the_results": {"notes": ["VASP then ran HSE06 on three of the defect's structures and on the perfect cell, with the atoms held. Those are the states that were stable in r²SCAN or might become so, and the hybrid hasn't tested any other charge. The valence-band top is the perfect cell's highest level, moved by r²SCAN's step from its k-point to the true top, and the gap of 5.3 eV is HSE06's by our DFT code.", "The study in r²SCAN has these doubts. At a charge of −2, but for the move of the conduction-band bottom to HSE06's, electrons are bound hardly more deeply than in the perfect crystal, if at all, and may lie on the host. So that charge isn't counted. A separate search, for the crystal's doping limits, found this defect lower, with a formation energy at the valence-band top of 0.25 eV at a charge of +2, 9.64 eV at −3 and 12.31 eV at −4, though perhaps on another site. So a stable charge or a level may be missing or wrong here. Whether a charge more negative than 0 is stable isn't known, since that turns on an energy that this method can't give. The hybrid ran only on its structures, so a level beside a charge of −2 isn't settled here either.", "As the Fermi level rises through the gap, the defect's charge seems to go from 0 to −2. (0/−2) isn't settled, and came out 2.89 eV above the valence-band top and 2.42 eV below the conduction-band bottom. It takes more than one electron at once (negative U), and there the charge −1 lies 0.22 eV higher. No positive state was found to be stable in the gap.", "Counting from the valence-band top, the study from r²SCAN's energies, in the same gap, has (0/−2) at 2.79 eV. Not all of that study's levels are settled.", "At a charge of 0, its nearest O (at first 1.45 Å away) moves about 0.25 Å inwards. At a charge of −2, its nearest O (at first 1.45 Å away) moves about 0.2 Å inwards.", "At a charge of −2, HSE06 leaves a force of 0.9 eV/Å, net of any in the perfect cell, on an atom, so that state might gain up to some tenths of an eV by relaxing.", "HSE06 often makes so wide a gap too narrow, by a few tenths of an eV or, in the widest, by over 2 eV, so levels may lie further from one edge or both than is given, and one just inside the true gap may be missed."]}, "run_times": {"this_property": ["Our DFT code, r²SCAN single point (6 atoms, 160 k-points): 4 s on 4 vCPUs (Intel Xeon 6975P-C).", "Our DFT code, HSE06 single point with band energies (6 atoms, 100 k-points, bands at 8 k-points): 19 s on 16 vCPUs (AMD EPYC).", "Our DFT code, r²SCAN single point with band energies (6 atoms, 300 k-points, bands at 4 k-points): 3 s on 4 vCPUs (AMD EPYC 9R45).", "Our DFT code, r²SCAN DFPT Γ-point phonons, permittivity and Born charges with their ground state (6 atoms, 160 k-points, further k-points of its own for the field's response): 13 s on 4 vCPUs (Intel Xeon 6975P-C).", "pydefect, finite-size charge corrections, 11 runs: 2 to 4 s each on 4 vCPUs, summing to 29 s.", "Its runs, timed or not, include those on the perfect crystal, and the semilocal search for the defect's structures."]}}